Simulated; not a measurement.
{"formula": "Zr5In4Al", "space_group": "P4/mmm", "property": "plasma frequency and Fermi velocity", "method": {"name": "r²SCAN", "program": "The DFT code and BoltzTraP2 26.3.1", "known_error": "In our tests on 28 metals, its plasma frequencies missed the measured ones by 13% in the median and were mostly too high, most of all in the magnets Fe and FeSn, at 1.7 and 2.6 times the measured."}, "notes": ["BoltzTraP2 interpolated the bands from 264 irreducible k-points. The sums over the Fermi surface are at 300 K, without spin–orbit coupling. The plasma frequency is Drude's, unscreened. All electrons are taken to have one mean free path λ, which isn't calculated. Correlations that make electrons heavier are left out."], "structure": {"cell": {"a": 3.12, "c": 21.995}, "sites": [["Zr", "1a", 0, 0, 0], ["Zr", "2g", 0, 0, 0.2026], ["Zr", "2g", 0, 0, 0.4098], ["In", "2h", 0.5, 0.5, 0.1016], ["In", "2h", 0.5, 0.5, 0.3053], ["Al", "1d", 0.5, 0.5, 0.5]], "relaxed_in": "r²SCAN", "starting_structure": "a calculated one from the Alexandria database"}, "values": {"plasma_frequency_eV": 4.45, "rms_fermi_velocity_1e5_m_per_s": 5.44, "resistivity_times_mean_free_path_1e-16_ohm_m2": 14.1, "lowest_plasma_frequency_eV": 2.52, "highest_plasma_frequency_eV": 5.16, "resistivity_times_mean_free_path_along_best_axis_1e-16_ohm_m2": 10.4, "resistivity_times_mean_free_path_along_worst_axis_1e-16_ohm_m2": 51.4}, "ground_state": {"method": "r²SCAN", "program": "dft", "energy_above_hull_meV_per_atom": 11, "magnetic_order": "none"}, "notes_on_the_results": {"notes": ["The plasma frequency is 5.16 eV in the ab plane and 2.52 along c, with a root mean square of 4.45. On their own k-mesh, these sums have 0.55 states per eV and atom at the Fermi level.", "The resistivity times λ is 10.4 × 10⁻¹⁶ Ω m² in the ab plane and 51.4 along c, with a harmonic mean of 14.1."]}, "run_times": {"this_property": ["r²SCAN single point with band energies (10 atoms, 200 k-points, bands at 63 k-points): 19 s on 4 vCPUs (AMD EPYC).", "r²SCAN single point with band energies, 4 runs (10 atoms, 200 k-points): from 9 s (bands at 108 k-points) to 17 s (bands at 320 k-points) on 16 vCPUs (AMD EPYC), summing to 51 s.", "BoltzTraP2, band interpolation and Boltzmann transport, 3 runs (10 atoms, 8 bands): from 6 s (63 irreducible k-points) to 8 s (264 irreducible k-points) on 4 vCPUs (AMD EPYC), summing to 21 s.", "Together these used 16 vCPU-minutes."]}}